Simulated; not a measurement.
{"formula": "ZnBe3Se4", "space_group": "P-43m", "property": "point defect", "of": {"defect": "Al on Be's site"}, "method": {"name": "HSE06 supercell at one k-point, with the atoms held where r²SCAN left them after a search in PBEsol, and corrected for its size", "program": "VASP 6.6.1, with our DFT code for the band gap and the permittivities, and pydefect 0.10.1 for the correction", "known_error": "Twenty donors' levels were 0.13 eV from measured ones on average, but the eight deeper than 0.1 eV were 0.3 off and the worst 1.2."}, "notes": ["Charges from +1 to −1 were calculated, in a supercell of 64 atoms whose images lie 10.6 Å apart. There, at one mean-value k-point, away from Γ, VASP relaxed eleven defect structures with PBEsol, and then, with r²SCAN, the best at each charge that the defect held. A relaxation stops, often at its first step in the second functional, once it is predicted to gain under 4 meV more in the first or 8 meV in the second, and that gain is counted. One that runs out of steps may have up to 50 meV left. The size correction (after Kumagai and Oba) uses a static permittivity of 8.1.", "Only the nearest neighbours are listed, so longer bonds may be left out.", "The remaining notes are on the crystal's structure and ground state.", "The gap in r²SCAN is typically 20 to 30% too narrow, by our tests."], "caution": "Some of these results are doubtful; see the notes after them.", "values": {"host_band_gap_eV": 3.56, "stable_charges": null, "transition_levels": [{"charges": "+1/-1", "above_valence_band_eV": null, "below_conduction_band_eV": null}]}, "structure": {"cell": {"a": 5.293}, "sites": [["Zn", "1a", 0, 0, 0], ["Be", "3c", 0, 0.5, 0.5], ["Se", "4e", 0.2618, 0.2618, 0.2618]], "relaxed_in": "r²SCAN", "starting_structure": "a calculated one, made by putting other elements into a structure from the Materials Project or the Crystallography Open Database and relaxing it with the learned potential PET-OMat"}, "ground_state": {"method": "r²SCAN", "program": "our DFT code", "energy_above_hull_meV_per_atom": 25, "magnetic_order": "none"}, "notes_on_the_results": {"notes": ["VASP then ran HSE06 on four of the defect's structures and on the perfect cell, with the atoms held. Those are the states that were stable in r²SCAN or might become so, and the hybrid hasn't tested any other charge. The valence-band top is the perfect cell's highest level, moved by r²SCAN's step from its k-point to the true top, and the gap of 3.6 eV is HSE06's by our DFT code.", "As the Fermi level rises through the gap, the defect's charge seems to go from +1 to −1. (+1/−1) isn't settled: at a charge of 0, the study in r²SCAN, with self-interaction taken out, traps its electron, and the hybrid binds it less than that study does, and by under 0.6 eV if at all, on a structure from that study. Whatever that state's energy, the charges +1 and −1 cross 3.30 eV above the valence-band top and 0.26 eV below the conduction-band bottom, so the donor level is at least that deep. The charge of −1 may not be stable at all, since the state at a charge of 0 may lie lower.", "Counting from the valence-band top, the study from r²SCAN's energies, in the same gap, has (+1/0) at 3.14 eV; (0/−1) unsettled at 3.51 eV. That study's energy at a charge of 0 isn't plain r²SCAN's, whose self-interaction tends to spread a carrier. The trapped electron's energy is taken from its orbital, as calculated in the same structure without that carrier. Not all of that study's levels are settled.", "At a charge of +1, it has 4 Se at 2.36 Å, where Be had 4 Se at 2.26 Å. At a charge of −1, it has 3 Se at 2.42 to 2.52 Å, 1 Zn at 2.62 Å and 2 Be at 2.87 Å, where Be had 4 Se at 2.26 Å (of which 1 Se is now 3.38 Å away), and lies 1.2 Å off the site.", "With self-interaction taken out, the study in r²SCAN traps an electron 0.42 eV from the conduction-band bottom, at a charge of 0. Methods can differ by half an eV or more on such a carrier, even on one structure.", "These further numbers aren't settled. A state at a charge of 0 isn't counted, since a carrier is bound less than in r²SCAN with its self-interaction taken out. If it is counted, then by HSE06's own states, at +1, 0 and −1, the metastable (+1/0) lies 0.22 eV below the conduction-band bottom.", "HSE06 often makes so wide a gap too narrow, by a few tenths of an eV or, in the widest, by over 2 eV, so levels may lie further from one edge or both than is given, and one just inside the true gap may be missed."]}, "run_times": {"this_property": ["Our DFT code, r²SCAN single point (8 atoms, 54 k-points): 6 s on 4 vCPUs (AMD EPYC).", "Our DFT code, HSE06 single point (8 atoms, 32 k-points): 10 s on 16 vCPUs (AMD EPYC).", "Our DFT code, r²SCAN single point with band energies (8 atoms, 128 k-points, bands at 4 k-points): 9 s on 4 vCPUs (AMD EPYC).", "Our DFT code, r²SCAN DFPT Γ-point phonons, permittivity and Born charges with their ground state (8 atoms, 54 k-points, further k-points of its own for the field's response): 44 s on 4 vCPUs (AMD EPYC).", "pydefect, finite-size charge corrections, 15 runs: 2 to 4 s each on 4 vCPUs, summing to 42 s.", "Its runs, timed or not, include those on the perfect crystal, and the semilocal search for the defect's structures."]}}